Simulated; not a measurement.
{"formula": "CrMoF6", "space_group": "R-3", "property": "magnetic ordering temperature, exchange couplings and magnons", "method": {"name": "r²SCAN+U (U = 1 eV on Cr and 2.7 eV on Mo) fit to collinear orders' energies, with a classical Monte Carlo", "program": "The DFT code and UppASD 6.0.2", "known_error": "On oxides and fluorides with a U it was mostly too low, and came within a quarter of the measured ordering temperature for 7 of 9 in our first test but only 1 of 11 in a second, where it gave 0.1 to 2 times the measured one, and it was far too high for a ferromagnetic iodide."}, "notes": ["The couplings are from the energies of collinear orders, with the relaxed crystal held. 18 runs were made, in cells of up to 32 atoms. The k-meshes have 30 to 98 points.", "The Curie–Weiss temperature is much rougher than an ordering temperature, and can have the wrong sign where couplings compete.", "A coupling's neighbours are the number of such pairs that an atom of its first site has, on average.", "With the same couplings, quantum spins S would have mean-field and Curie–Weiss temperatures (S + 1)/S times as large as these classical ones.", "With a U the couplings and magnons may still be too strong. Classical spins order too low, which can hide that in the temperature.", "The remaining notes are on the crystal's structure and ground state.", "The gap in r²SCAN+U may be too narrow, but a U on Mo or W can also open a gap in a crystal that is really a metal.", "r²SCAN+U can choose the wrong magnetic order, or give one to a crystal that really has none."], "structure": {"cell": {"a": 5.067, "c": 13.883}, "sites": [["Cr", "3a", 0, 0, 0], ["Mo", "3b", 0, 0, 0.5], ["F", "18f", 0.0156, 0.3725, 0.7467]], "relaxed_in": "r²SCAN+U (U = 1 eV on Cr and 2.7 eV on Mo)", "starting_structure": "a calculated one from the Materials Project"}, "values": {"curie_temperature_K": 31, "mean_field_temperature_K": 41, "curie_weiss_temperature_K": -33, "model_keeps_the_order": true, "magnon_bandwidth_meV": 7.6, "mean_spins_with_what_they_induce_μB": {"Cr": 3.0, "Mo": 3.0}, "chief_couplings": [{"pair": "Cr–Mo", "distance_Å": 3.73, "neighbours": 6, "spins": "opposed", "J_meV": -1.61}, {"pair": "Cr–Mo", "distance_Å": 6.29, "neighbours": 6, "spins": "opposed", "J_meV": 0.01}, {"pair": "Cr–Cr", "distance_Å": 5.07, "neighbours": 6, "spins": "parallel", "J_meV": 0.06}, {"pair": "Cr–Cr", "distance_Å": 5.47, "neighbours": 6, "spins": "parallel", "J_meV": 0.03}, {"pair": "Cr–Cr", "distance_Å": 7.46, "neighbours": 6, "spins": "parallel", "J_meV": 0.1}, {"pair": "Mo–Mo", "distance_Å": 5.07, "neighbours": 6, "spins": "parallel", "J_meV": 0.1}, {"pair": "Mo–Mo", "distance_Å": 5.47, "neighbours": 6, "spins": "parallel", "J_meV": 0.04}, {"pair": "Mo–Mo", "distance_Å": 7.46, "neighbours": 6, "spins": "parallel", "J_meV": 0.01}]}, "ground_state": {"method": "r²SCAN+U", "program": "dft", "energy_above_hull_meV_per_atom": 0, "magnetic_order": "ferrimagnetic"}, "notes_on_the_results": {"notes": ["They are fitted to E = −Σ J e·e over pairs of unit vectors, so a positive J favours parallel spins. There are 9 couplings, out to 7.5 Å, which take in those of longer bonds. Of the couplings, 1 is too small to tell from none, and taken as none. The fit misses the energies by 0.01 meV per spin, where those energies span 9.6 meV per spin.", "All of one atom's couplings add up to: Cr +10.7, Mo +10.5 meV. In such a sum each counts as positive where it favours this order. In the model, parallel spins lie 9.6 meV per spin above this order, with the structure held.", "In the model this order is stable against every small turn, so no spiral, canting or other order lies lower.", "The magnons are from linear spin-wave theory without anisotropy, and long waves travel at 2.5 km/s."]}, "run_times": {"this_property": ["r²SCAN+U single point, 6 runs (spin-polarised): from 8 s (8 atoms, 98 k-points) to 13 s (16 atoms, 49 k-points) on 4 vCPUs (AMD EPYC), summing to 63 s.", "r²SCAN+U single point, 12 runs (spin-polarised): from 7 s (16 atoms, 54 k-points) to 16 s (32 atoms, 30 k-points) on 16 vCPUs, summing to 2.2 min.", "UppASD, classical Heisenberg Monte Carlo temperature scan with the model's ground state and spin waves (2 spins and 30 couplings per cell, supercells of some thousands of spins): 24 s on 16 vCPUs (AMD EPYC).", "Together these used 47 vCPU-minutes."]}}